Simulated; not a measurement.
{"formula": "Ca3CoIn3Sn2", "space_group": "P-62m", "property": "orbital make-up of the electronic states", "method": {"name": "r²SCAN, with Löwdin's projections of the states", "program": "our DFT code", "known_error": "In our tests on 61 crystals, our DFT code and VASP agreed within 0.05 eV on a centre and 1 point on a share nine times in ten, but another choice of orbitals often changes a share by 10 to 60% of itself, and typically moves a centre by 0.1 eV, or by 0.3 for an early metal's d and 0.7 for a metal's p."}, "notes": ["Our DFT code projects the states on free atoms' orbitals, made orthogonal by Löwdin's method, and our own script averages over energy, so counts and shares are approximate.", "A shell's centre is the mean energy of the middle 80% of its filled states, over all its element's atoms, and its marks are the means around their 10% and 90% points. Its count includes its share of the bonds, so a formally empty shell has one too.", "Energies are from the Fermi level, and states are counted down to −12 eV, or −17 for In 5s, In 5p, Sn 5s and Sn 5p. A shell may have gaps between its marks, so its centre is a mean and needn't be a level. Weight in a distant band can pull a mark far out, and the centre too.", "Densities of states are of both spins, and are converged to about 5%, except beside narrow peaks and in dips. Those at the Fermi level are averaged over about 0.1 eV, so beside a steep edge they take in its tail.", "The rest of the states lies in shells that aren't named, such as most elements' outer s, or in no orbital, as between the atoms. Most metals' empty p shells aren't projected on, so their neighbours' counts and shares take in part of that weight.", "The empty d shell of Ca is projected on for the shares, and not for the counts.", "The d shell of Ca is wide enough to take in part of the neighbours' states, so its weight at the Fermi level can be too high.", "These states are calculated without spin–orbit coupling, which would split In 5p and Sn 5p.", "The remaining notes are on the crystal's structure and ground state.", "r²SCAN puts the magnetic metals Cr, Fe and Co too low in energy beside many of their compounds, so one that has been made can seem unstable, most of all where that element is among its competing phases."], "caution": "The crystal's structure or ground state is in some doubt; see the notes after the results.", "values": {"filled_shells": {"Co 3d": {"electrons_per_atom": 7.9, "centre_eV": -1.42, "lower_mark_eV": -2.6, "upper_mark_eV": -0.3}, "In 5s": {"electrons_per_atom": 1.3, "centre_eV": -5.42, "lower_mark_eV": -8.1, "upper_mark_eV": -1.8}, "In 5p": {"electrons_per_atom": 2.3, "centre_eV": -2.64, "lower_mark_eV": -6.9, "upper_mark_eV": -0.6}, "Sn 5s": {"electrons_per_atom": 1.6, "centre_eV": -7.34, "lower_mark_eV": -8.7, "upper_mark_eV": -3.5}, "Sn 5p": {"electrons_per_atom": 3.5, "centre_eV": -2.06, "lower_mark_eV": -4.9, "upper_mark_eV": -0.5}}, "states_at_the_fermi_level_per_eV_per_atom": 0.24, "mean_states_per_eV_per_atom_in_ranges_from_the_fermi_level": {"−1.5 to 0 eV": 0.72, "−0.3 to 0 eV": 0.6, "0 to 0.3 eV": 0.23, "0 to 1.5 eV": 0.51}, "shares_at_the_fermi_level_percent": {"Co 3d": 28, "Sn 5p": 28, "Ca 3d": 20, "In 5p": 15, "In 5s": 3, "the rest": 6}, "states_at_the_fermi_level_per_eV_per_atom_of_its_element": {"Ca 3d": 0.14, "Co 3d": 0.6, "In 5s": 0.021, "In 5p": 0.11, "Sn 5s": 0.005, "Sn 5p": 0.3}}, "structure": {"cell": {"a": 8.078, "c": 3.939}, "sites": [["Ca", "3f", 0.3857, 0, 0], ["Co", "1a", 0, 0, 0], ["In", "3g", 0.7661, 0, 0.5], ["Sn", "2d", "1/3", "2/3", 0.5]], "relaxed_in": "r²SCAN", "starting_structure": "a calculated one from the Alexandria database"}, "ground_state": {"method": "r²SCAN", "program": "our DFT code", "energy_above_hull_meV_per_atom": 121, "magnetic_order": "antiferromagnetic"}, "notes_on_the_results": {"notes": ["Within 1.5 eV of the Fermi level the density of states, per eV and atom and averaged over about 0.1 eV, is highest (1.06) at −0.65 eV. It stays above half of that from −2.78 to −0.12 eV, which reaches beyond those 1.5 eV. Within 1.5 eV of the Fermi level it is lowest (0.21) at +0.10 eV.", "The remaining notes are on the crystal's structure and ground state.", "Only some starts reach its moments, and DFT often gives such a metal moments that the real one lacks, so this one's may not be real."]}, "run_times": {"this_property": ["Our DFT code, r²SCAN single point with density of states, 2 runs (18 atoms, 5×5×5 k-mesh, 10×10×10 k-mesh for the density of states, spin-polarised): 5.6 to 6.3 min each on 16 vCPUs (Intel Xeon).", "Of these, the runs added for the analysis of the shells (methods run: r²SCAN) used 89 vCPU-minutes.", "Of these, the runs added for the analysis of the Fermi level (methods run: r²SCAN) used 1.7 vCPU-hours.", "A calculation may also rest on runs that weren't added for it."]}}